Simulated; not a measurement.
{"formula": "Ba4Pd4In", "space_group": "P4_2/n", "property": "plasma frequency and Fermi velocity", "method": {"name": "r²SCAN", "program": "The DFT code and BoltzTraP2 26.3.1", "known_error": "In our tests on 28 metals, its plasma frequencies missed the measured ones by 13% in the median and were mostly too high, most of all in the magnets Fe and FeSn, at 1.7 and 2.6 times the measured."}, "notes": ["BoltzTraP2 interpolated the bands from 1051 irreducible k-points. The sums over the Fermi surface are at 300 K, without spin–orbit coupling. The plasma frequency is Drude's, unscreened. All electrons are taken to have one mean free path λ, which isn't calculated. Correlations that make electrons heavier are left out."], "values": {"plasma_frequency_eV": 2.04, "rms_fermi_velocity_1e5_m_per_s": 2.82, "resistivity_times_mean_free_path_1e-16_ohm_m2": 35.1, "lowest_plasma_frequency_eV": 1.92, "highest_plasma_frequency_eV": 2.09, "resistivity_times_mean_free_path_along_best_axis_1e-16_ohm_m2": 32.8, "resistivity_times_mean_free_path_along_worst_axis_1e-16_ohm_m2": 41.1}, "structure": {"origin_choice": 2, "cell": {"a": 9.412, "c": 6.322}, "sites": [["Ba", "8g", 0.0334, 0.6859, 0.1034], ["Pd", "8g", 0.0161, 0.3687, 0.4145], ["In", "2a", 0.25, 0.25, 0.25]], "relaxed_in": "r²SCAN", "starting_structure": "a calculated one from the Alexandria database"}, "ground_state": {"method": "r²SCAN", "program": "dft", "energy_above_hull_meV_per_atom": 89, "magnetic_order": "none"}, "notes_on_the_results": {"notes": ["The plasma frequency is 2.09 eV in the ab plane and 1.92 along c, with a root mean square of 2.04. On their own k-mesh, these sums have 0.62 states per eV and atom at the Fermi level.", "The resistivity times λ is 32.8 × 10⁻¹⁶ Ω m² in the ab plane and 41.1 along c, with a harmonic mean of 35.1."]}, "run_times": {"this_property": ["r²SCAN single point with band energies, 10 runs (18 atoms, 90 k-points): from 14 s (bands at 26 k-points) to 2.0 min (bands at 320 k-points) on 16 vCPUs (Intel Xeon), summing to 12 min.", "BoltzTraP2, band interpolation and Boltzmann transport, 5 runs (18 atoms): from 2 s (7 bands, 26 irreducible k-points) to 9 s (8 bands, 1,051 irreducible k-points) on 4 vCPUs, summing to 17 s.", "Together these used 3.2 vCPU-hours."]}}